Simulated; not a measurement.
{"formula": "C6H4BrNO2", "space_group": "P2_1/c", "property": "relaxed structure and formation energy", "method": {"name": "r²SCAN+rVV10", "program": "dft", "known_error": "On molecular and organic crystals with hydrogen in our tests, none with a Hubbard U, it put 14 formation energies 0.1 eV per atom below their measured enthalpies, and made volumes 5% too small, on average. Its competing phases and elements may have used any of our builds. Put on one zero, their energies agreed within 0.13 meV per atom in nine of ten, but about one magnetic run in fifty ended in another state."}, "notes": ["The hull is built from a list of measured and predicted phases of these elements, in the same method. Most of those were relaxed by a learned potential and then loosely by DFT, which in a few left the potential's cell as it was.", "The formation energy leaves out zero-point energy, which matters with so much hydrogen.", "The cohesive energy is relative to free atoms, and not to free molecules.", "An organic compound can lie far above the hull and still keep, since its bonds change only over high barriers.", "The groups are judged by their atoms' distances, and leave out bonds to metals.", "A label such as C1 counts that element's sites, in the structure's order.", "The formation energy is relative to graphite, H₂ molecules, O₂ molecules, N₂ molecules and solid Br₂.", "In a crystal of molecules, the gap in r²SCAN+rVV10 was typically 35 to 45% narrower than by G₀W₀ in our tests."], "values": {"formation_energy_eV_per_atom": -0.267, "energy_above_hull_meV_per_atom": 286, "cohesive_energy_eV_per_atom": 5.09, "band_gap_eV": 3.43, "gap_is_direct": false, "least_direct_gap_eV": 3.54, "density_g_per_cm3": 2.19, "volume_Å3_per_atom": 10.93, "magnetic_order": "none", "covalent_groups_of_non_metals_per_formula_unit": {"C6H4BrNO2": 1}, "dimensions_of_bonding": 0, "is_polar": false, "nearest_neighbours_Å": {"H–O": 1.02, "C–H": 1.08, "C–O": 1.22, "C–N": 1.33, "C–C": 1.38, "C–Br": 1.89}, "neighbours": {"C1 and C4": "1 H at 1.08 Å and 2 C at 1.38 to 1.40 Å (C–C–C 118 to 121°)", "C2": "1 H at 1.09 Å, 1 N at 1.34 Å and 1 C at 1.38 Å (N–C–C 123°)", "C3": "1 N at 1.33 Å, 1 C at 1.40 Å (N–C–C 123°) and 1 Br at 1.89 Å", "C5": "3 C (2 at 1.40 and 1 at 1.49 Å)", "C6": "2 O at 1.22 and 1.32 Å (124° apart) and 1 C at 1.49 Å", "H1, H3 and H4": "1 C at 1.08 to 1.09 Å", "H2": "1 O at 1.02 Å, facing 1 N at 1.64 Å (O–H···N 176°)", "O1": "1 H at 1.02 Å and 1 C at 1.32 Å", "O2": "1 C at 1.22 Å", "N": "2 C at 1.33 and 1.34 Å (119° apart)", "Br": "1 C at 1.89 Å"}, "lowest_mixture_of_other_formulas": [{"formula": "NH4Br", "space_group": "P-43m", "share_of_atoms": 0.429, "formation_energy_eV_per_atom": -0.6, "structure_is_from": "the Materials Project"}, {"formula": "C", "share_of_atoms": 0.357}, {"formula": "CO2", "space_group": "Pa-3", "share_of_atoms": 0.214, "formation_energy_eV_per_atom": -1.384, "structure_is_from": "the Materials Project"}], "energy_above_that_mixture_meV_per_atom": 286}, "measured": ["Measured at 120 K: a = 3.929 Å, b = 12.974 Å, c = 12.857 Å and β = 96.70° (Howie et al., Acta Crystallographica E, 2010; COD 2224993). The relaxed volume is 5.9% smaller. In the measured cell, the relaxed fractional coordinates put every atom within 0.28 Å of its measured place.", "Measured: volume 11.62 Å³/atom (120 K, diffraction).", "Measured: volume 11.79 Å³/atom (150 K, diffraction)."], "structure": {"cell": {"a": 3.835, "b": 12.683, "c": 12.642, "beta": 95.35}, "sites": [["C", "4e", 0.0303, 0.0557, 0.3552], ["C", "4e", 0.1396, 0.1159, 0.4432], ["C", "4e", 0.1418, 0.7362, 0.6275], ["C", "4e", 0.1781, 0.6036, 0.2261], ["C", "4e", 0.2697, 0.71, 0.22], ["C", "4e", 0.4873, 0.7417, 0.8114], ["H", "4e", 0.1081, 0.5259, 0.8493], ["H", "4e", 0.2406, 0.2227, 0.0573], ["H", "4e", 0.302, 0.085, 0.511], ["H", "4e", 0.2706, 0.5593, 0.2962], ["O", "4e", 0.3753, 0.1866, 0.1211], ["O", "4e", 0.5309, 0.6471, 0.8232], ["N", "4e", 0.0531, 0.2177, 0.4516], ["Br", "4e", 0.2345, 0.5924, 0.6011]], "relaxed_in": "r²SCAN+rVV10", "before_relaxation": {"source": "a measured one from the Crystallography Open Database", "space_group": "P2_1/c", "cell": {"a": 3.929, "b": 12.974, "c": 12.857, "beta": 96.7}, "sites": [["C", "4e", 0.0111, 0.0572, 0.3507], ["C", "4e", 0.1276, 0.1146, 0.4378], ["C", "4e", 0.1437, 0.7384, 0.6324], ["C", "4e", 0.1931, 0.6058, 0.2302], ["C", "4e", 0.2713, 0.7101, 0.2244], ["C", "4e", 0.476, 0.7406, 0.8178], ["H", "4e", 0.0688, 0.5137, 0.8461], ["H", "4e", 0.2437, 0.2217, 0.0691], ["H", "4e", 0.2679, 0.0821, 0.4935], ["H", "4e", 0.2807, 0.5673, 0.2902], ["O", "4e", 0.3515, 0.1912, 0.1204], ["O", "4e", 0.4775, 0.6488, 0.8353], ["N", "4e", 0.0499, 0.2157, 0.4471], ["Br", "4e", 0.2336, 0.5977, 0.6064]]}}, "notes_on_the_results": {"notes": ["DFT reaches this structure both by itself and after a learned potential has taken the relaxation's first steps. No distortion of lower symmetry was looked for, except any that an order of spins or orbitals brings, so the crystal may be unstable against one.", "Its volume ends 6% smaller than in the measured structure from which it began. The calculation leaves out thermal and zero-point expansion.", "The strongest bonds, judged by their lengths, form separate C₆H₄O₂NBr groups, and the shortest contact between those is H–N at 1.64 Å. Between atoms other than H it is O–N at 2.66 Å.", "Another structure of this formula, a measured one (COD 8105170) in space group P2_1/c too, made of separate C₆H₄O₂NBr molecules whose atoms are bonded differently, lies 11 meV per atom below the crystal. That structure has a formation energy of −0.279 eV per atom and 11.3 Å³ per atom, and is listed with 56 atoms in its primitive cell. On its own mesh of k-points, that structure's gap is 3.2 eV in r²SCAN+rVV10.", "No moments survive from a start with parallel spins.", "The band gap is indirect, from Γ to the zone-boundary point k = (0.5, 0, 0). The least direct gap lies at a point near k = (0, 0.11, 0). Here k is in the reciprocal axes of the conventional cell."]}, "run_times": {"relaxation_and_ground_state": ["The learned potential PET-MAD, first guess at the structure, which DFT may not use (56 atoms): 24 s on 4 vCPUs (AMD EPYC).", "r²SCAN+rVV10 single point, 2 runs (56 atoms, 20 k-points, spin-polarised): 7 to 27 s each on 16 vCPUs.", "r²SCAN+rVV10 relaxation, 5 runs (56 atoms): from 6 s (16 k-points, 2 steps) to 30 s (12 k-points, 12 steps) on 16 vCPUs, summing to 95 s.", "r²SCAN+rVV10 single point with band energies, 3 runs (56 atoms, 16 k-points): from 7 s (bands at 20 k-points) to 25 s (bands at 10 k-points) on 16 vCPUs, summing to 56 s.", "Together these used 51 vCPU-minutes."]}}